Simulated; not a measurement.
{"title": "Infrared bands before and after a step. SiH₃CH₃(g) → SiH₂CH₃* + H*, at two bonded surface atoms (bare Ge and bare Ge) on otherwise H-covered Si(110)", "sort": "dissociative adsorption", "process": "epitaxy on Si from the vapour, or its doping, pretreatment or contamination", "equation": "SiH₃CH₃(g) → SiH₂CH₃* + H*", "surface": "H-covered Si(110): unreconstructed. Each dangling bond bears H, except at the reacting site. The site is two bonded surface atoms (Ge and Ge), which are bare. What it costs to uncover a site isn't counted. In the equation, * marks a group on the surface.", "molecules": ["methylsilane"], "series": [{"series": "dissociative adsorption, as the site's atoms change (reaction: SiH₃CH₃(g) → SiH₂CH₃* + H*; crystal: Si; face: (110); cover of the other sites: H; site: two bonded surface atoms)", "what_changes": "the site's atoms", "here": "at two bonded surface atoms (bare Ge and bare Ge)"}, {"series": "dissociative adsorption, as the face changes (reaction: SiH₃CH₃(g) → SiH₂CH₃* + H*; crystal: Si; cover of the other sites: H; site's atoms: Ge and Ge)", "what_changes": "the face", "here": "(110), at two bonded surface atoms (bare Ge and bare Ge)"}, {"series": "dissociative adsorption, as the reaction changes (crystal: Si; face: (110); cover of the other sites: H; at two bonded surface atoms (bare Ge and bare Ge))", "what_changes": "the reaction", "here": "SiH₃CH₃(g) → SiH₂CH₃* + H*"}], "method": {"structures": "The slab has 5 atomic layers, and was built at the bulk's r²SCAN+rVV10 lattice constants. Its lowest layer is held, as is the underside's ending of H. The top's reconstruction and cover were chosen, and weren't tested against others. A learned potential (or in a few steps a rule) proposed the step's product, and r²SCAN+rVV10 in our DFT code relaxed it and the surface before the step. Lower forms may exist. The periodic cell is 11.53 by 10.87 Å at 90°, with about 10 Å of vacuum along z. For this record each method relaxed all but the 24 held atoms again, in that same cell, by our quasi-Newton optimiser on VASP's forces, to 0.015 eV/Å unless a doubt says otherwise.", "dft": "Plane-wave PAW DFT in VASP 6.6.1, with a cutoff of 520 eV, a 2×2 mesh of k-points shifted from Γ by 0.5 and 0.5 of a step, Gaussian smearing of 0.02 eV, a dipole correction, and no spin unless a note says so. A value is r²SCAN+rVV10's unless it names another method.", "vibrations": "Each method's force constants are from central differences of its forces, at ±0.03 Å, or ±0.015 Å for an H on C, N, O, F or another H. Only the atoms whose positions are listed move: the added and the reacting groups, some other groups whose bond to H the step stretches, shortens or turns, and some of the atoms that hold them. The others are held in place, and atoms that a translation of the slab relates share their constants.", "bands": "A band gathers nearby modes with one assignment, and gives their summed intensity and their mean wavenumber, weighted by the intensities of r²SCAN+rVV10's modes. Another method's modes, and those with every moving H replaced by D, are matched by overlap, and left out where that is poor. Modes under 300 cm⁻¹ aren't given, nor the slab's own, nor most that are dark because like groups move out of phase. A band's coupling is the kinetic energy that the held neighbours would have as free masses, as a share of its own. It's stated from 4%, where the band is less sure, and the band is left out from 8%, or from 30% for a ligand's own motion. Some that are given still lie among the slab's own phonons, and would mix with them.", "assignments": "Our code makes the assignments, by each bond's share of the potential energy and the bends' kinetic energies. Shares are rough for bends, and for bonds in a ring or a bridge, so a name with a share under half is unsure too. “On” lists a group's bonded neighbours, and a dash says nothing of a bond's order. Symmetric and antisymmetric compare a bridge's bonds to like atoms, and otherwise the like bonds of the atom that is named first. A force constant is the Cartesian one between the bond's two atoms, along the bond, and not a valence one.", "intensities": "An intensity is the usual double-harmonic one, per mole of cells, for only the named directions of the field. The normal one is from the slope of the whole cell's dipole, so it includes the slab's screening, and is that for a field in the vacuum. That slope is found from the forces in fields of ±0.1 V/Å. The in-plane one sums both directions, from PBEsol's Born charges by perturbation theory, with no dipole correction. These are rough on so few k-points, and what their sum misses zero by is taken off the slab's own heavy atoms. ", "anharmonicity": "“With anharmonicity” is an estimate for stretches of H, which takes each bond as a Morse oscillator whose exponent is from DFT's forces at ±0.06 Å, with one exponent for all of a carbon's H. It's rough for hydrogen-bonded groups."}, "known_errors": ["Against 31 measured bands of groups on semiconductors, r²SCAN+rVV10's wavenumbers (with anharmonicity for stretches of H, and otherwise harmonic) are a median 0.6% off, or 12 cm⁻¹, with 12 too high. 30 are within 6%, and the worst is 7% off. Of 23 differences of 20 cm⁻¹ or more between like bands, 23 have the right sign, and their median error is 30%. That passed our marks, which were a median of 2.5%, nine in ten within 6%, four signs in five, and differences to 50%.", "Intensities weren't checked on surfaces. In 21 measured bands of 8 small gases, r²SCAN+rVV10's are a median 18% off, and lie between 0.7 and 1.6 times the measured ones, which are themselves unsure by 10 to 20%.", "On 10 structures, letting one more shell of atoms move moved the bands above 1200 cm⁻¹ by a median of under 0.1% (at most 0.9%), and moved or split the lower ones by a median 0.7% (at most 7.4%). The former's intensities of over 10 km/mol changed by a median of under 1% (at most 87%).", "On 10 structures, a cutoff of 800 eV with finer grids (or on a metal a finer k-mesh and semicore shells) moved the bands above 1200 cm⁻¹ by a median 0.4% (at most 0.9%), and moved or split the lower ones by a median 0.2% (at most 2.1%). The former's intensities of over 10 km/mol changed by a median 3% (at most 25%).", "Wavenumbers are unscaled, and are for this one structure at rest, with its periodic images moving in phase. Overtones, Fermi resonances, line widths, temperature, other conformers and sites, and coupling to groups that are held are all left out."], "before_the_step": {"moving_atoms": "SiH", "modes_given": "3 of 6", "bands": [{"assignment": "Si–H stretch of SiH on Ge and two Si", "at": "Si4", "modes": 1, "harmonic_per_cm": {"r²SCAN+rVV10": 2129, "rev-vdW-DF2": 2049, "PBEsol": 2061}, "with_anharmonicity_per_cm": 2048, "harmonic_with_D_per_cm": 1531, "bond_Å": {"r²SCAN+rVV10": 1.497, "rev-vdW-DF2": 1.511, "PBEsol": 1.513}, "force_constant_eV_per_Å2": 15.6}, {"assignment": "bend of SiH on Ge and two Si", "at": "Si4", "modes": 2, "harmonic_per_cm": {"r²SCAN+rVV10": 620, "rev-vdW-DF2": 595, "PBEsol": 583}, "range_per_cm": [609, 639], "harmonic_with_D_per_cm": 459, "normal_intensity_km_per_mol": {"r²SCAN+rVV10": 1.3, "rev-vdW-DF2": 1.3, "PBEsol": 0.9}, "in_plane_intensity_km_per_mol": {"PBEsol": 510}}], "agreement": "rev-vdW-DF2's wavenumbers lie a mean 3.9% below r²SCAN+rVV10's. PBEsol's wavenumbers lie a mean 4.6% below r²SCAN+rVV10's.", "positions_Å": "Si4 1.92 2.67 13.63; H75 1.83 3.59 14.81"}, "after_the_step": {"moving_atoms": "Ge₂Si₂CH₇", "modes_given": "22 of 36", "bands": [{"assignment": "antisymmetric C–H stretch of CH₃ on Si", "at": "C84", "modes": 2, "harmonic_per_cm": {"r²SCAN+rVV10": 3102, "rev-vdW-DF2": 3015, "PBEsol": 3042}, "range_per_cm": [3101, 3106], "with_anharmonicity_per_cm": 2975, "harmonic_with_D_per_cm": 2295, "normal_intensity_km_per_mol": {"r²SCAN+rVV10": 2.4, "rev-vdW-DF2": 2.2, "PBEsol": 0.8}, "in_plane_intensity_km_per_mol": {"PBEsol": 1.6}, "bond_Å": {"r²SCAN+rVV10": 1.094, "rev-vdW-DF2": 1.102, "PBEsol": 1.103}, "force_constant_eV_per_Å2": 30.3}, {"assignment": "symmetric C–H stretch of CH₃ on Si", "at": "C84", "modes": 1, "harmonic_per_cm": {"r²SCAN+rVV10": 3015, "rev-vdW-DF2": 2936, "PBEsol": 2952}, "with_anharmonicity_per_cm": 2887, "harmonic_with_D_per_cm": 2164, "normal_intensity_km_per_mol": {"r²SCAN+rVV10": 1.8, "rev-vdW-DF2": 1.7, "PBEsol": 0.9}, "in_plane_intensity_km_per_mol": {"PBEsol": 1.1}, "bond_Å": {"r²SCAN+rVV10": 1.094, "rev-vdW-DF2": 1.102, "PBEsol": 1.103}, "force_constant_eV_per_Å2": 30.3}, {"assignment": "Si–H stretch of SiH₂ on C and Ge", "at": "Si83", "modes": 2, "harmonic_per_cm": {"r²SCAN+rVV10": 2210, "rev-vdW-DF2": 2141, "PBEsol": 2134}, "range_per_cm": [2191, 2221], "with_anharmonicity_per_cm": 2133, "harmonic_with_D_per_cm": 1590, "bond_Å": {"r²SCAN+rVV10": 1.485, "rev-vdW-DF2": 1.497, "PBEsol": 1.501}, "force_constant_eV_per_Å2": 16.5}, {"assignment": "Si–H stretch of SiH on Ge and two Si", "at": "Si4", "modes": 1, "harmonic_per_cm": {"r²SCAN+rVV10": 2147, "rev-vdW-DF2": 2069, "PBEsol": 2079}, "with_anharmonicity_per_cm": 2067, "harmonic_with_D_per_cm": 1544, "bond_Å": {"r²SCAN+rVV10": 1.495, "rev-vdW-DF2": 1.508, "PBEsol": 1.509}, "force_constant_eV_per_Å2": 15.8}, {"assignment": "Ge–H stretch of GeH on Ge and two Si", "at": "Ge5", "modes": 1, "harmonic_per_cm": {"r²SCAN+rVV10": 2048, "rev-vdW-DF2": 1960, "PBEsol": 1990}, "with_anharmonicity_per_cm": 1968, "harmonic_with_D_per_cm": 1458, "normal_intensity_km_per_mol": {"r²SCAN+rVV10": 14, "rev-vdW-DF2": 13, "PBEsol": 11}, "in_plane_intensity_km_per_mol": {"PBEsol": 130}, "bond_Å": {"r²SCAN+rVV10": 1.544, "rev-vdW-DF2": 1.558, "PBEsol": 1.551}, "force_constant_eV_per_Å2": 14.6}, {"assignment": "antisymmetric deformation of CH₃ on Si", "at": "C84", "modes": 2, "harmonic_per_cm": {"r²SCAN+rVV10": 1443, "rev-vdW-DF2": 1402, "PBEsol": 1375}, "harmonic_with_D_per_cm": 1042, "normal_intensity_km_per_mol": {"r²SCAN+rVV10": 0.9, "rev-vdW-DF2": 0.9, "PBEsol": 1.3}, "in_plane_intensity_km_per_mol": {"PBEsol": 9.8}}, {"assignment": "umbrella of CH₃ on Si", "at": "C84", "modes": 1, "harmonic_per_cm": {"r²SCAN+rVV10": 1266, "rev-vdW-DF2": 1235, "PBEsol": 1206}, "harmonic_with_D_per_cm": 994, "normal_intensity_km_per_mol": {"r²SCAN+rVV10": 3.6, "rev-vdW-DF2": 2.7, "PBEsol": 4.2}, "in_plane_intensity_km_per_mol": {"PBEsol": 3.8}}, {"assignment": "scissor of SiH₂ on C and Ge", "at": "Si83", "modes": 1, "harmonic_per_cm": {"r²SCAN+rVV10": 938, "rev-vdW-DF2": 904, "PBEsol": 881}, "harmonic_with_D_per_cm": 687, "normal_intensity_km_per_mol": {"r²SCAN+rVV10": 0.1, "rev-vdW-DF2": 0.3, "PBEsol": 1.4}}, {"assignment": "rock of CH₃ on Si", "at": "C84", "share_percent": 60, "mixed_with": "wag of SiH₂ on C and Ge (21%)", "modes": 2, "harmonic_per_cm": {"r²SCAN+rVV10": 873, "rev-vdW-DF2": 845, "PBEsol": 825}, "range_per_cm": [868, 890], "by_field_per_cm": {"normal": 868, "in_plane": 876}, "harmonic_with_D_per_cm": 678, "normal_intensity_km_per_mol": {"r²SCAN+rVV10": 110, "rev-vdW-DF2": 100, "PBEsol": 93}, "in_plane_intensity_km_per_mol": {"PBEsol": 160}}, {"assignment": "Si–C stretch of CH₃ on Si", "at": "C84", "share_percent": 68, "mixed_with": "wag of SiH₂ on C and Ge (23%)", "modes": 1, "harmonic_per_cm": {"r²SCAN+rVV10": 710, "rev-vdW-DF2": 686, "PBEsol": 692}, "harmonic_with_D_per_cm": 633, "normal_intensity_km_per_mol": {"r²SCAN+rVV10": 26, "rev-vdW-DF2": 26, "PBEsol": 17}, "bond_Å": {"r²SCAN+rVV10": 1.871, "rev-vdW-DF2": 1.884, "PBEsol": 1.876}, "force_constant_eV_per_Å2": 14.3}, {"assignment": "wag of SiH₂ on C and Ge", "at": "Si83", "share_percent": 35, "mixed_with": "rock of CH₃ on Si (34%); Si–C stretch of CH₃ on Si (30%)", "modes": 1, "harmonic_per_cm": {"r²SCAN+rVV10": 679, "rev-vdW-DF2": 653, "PBEsol": 639}, "harmonic_with_D_per_cm": 501}, {"assignment": "bend of SiH on Ge and two Si", "at": "Si4", "modes": 2, "harmonic_per_cm": {"r²SCAN+rVV10": 633, "rev-vdW-DF2": 612, "PBEsol": 594}, "range_per_cm": [627, 639], "harmonic_with_D_per_cm": 474, "normal_intensity_km_per_mol": {"r²SCAN+rVV10": 1.6, "rev-vdW-DF2": 1.5, "PBEsol": 1.3}}, {"assignment": "twist of SiH₂ on C and Ge", "at": "Si83", "share_percent": 72, "mixed_with": "rock of CH₃ on Si (25%)", "modes": 1, "harmonic_per_cm": {"r²SCAN+rVV10": 612, "rev-vdW-DF2": 587, "PBEsol": 574}, "harmonic_with_D_per_cm": 438, "normal_intensity_km_per_mol": {"r²SCAN+rVV10": 0.5, "rev-vdW-DF2": 0.4, "PBEsol": 0.3}}, {"assignment": "bend of GeH on Ge and two Si", "at": "Ge5", "modes": 2, "harmonic_per_cm": {"r²SCAN+rVV10": 580, "rev-vdW-DF2": 557, "PBEsol": 548}, "range_per_cm": [577, 582], "harmonic_with_D_per_cm": 415, "normal_intensity_km_per_mol": {"r²SCAN+rVV10": 1.1, "rev-vdW-DF2": 1.1, "PBEsol": 0.8}}, {"assignment": "rock of SiH₂ on C and Ge", "at": "Si83", "mixed_with": "rock of CH₃ on Si (16%)", "modes": 1, "harmonic_per_cm": {"r²SCAN+rVV10": 461, "rev-vdW-DF2": 440, "PBEsol": 426}, "harmonic_with_D_per_cm": 342, "normal_intensity_km_per_mol": {"r²SCAN+rVV10": 0.2, "rev-vdW-DF2": 0.2, "PBEsol": 0.1}, "in_plane_intensity_km_per_mol": {"PBEsol": 1.6}}, {"assignment": "Ge–Si stretch of SiH₂ on C and Ge", "at": "Si83", "coupling_percent": 4, "modes": 1, "harmonic_per_cm": {"r²SCAN+rVV10": 337, "rev-vdW-DF2": 323, "PBEsol": 329}, "harmonic_with_D_per_cm": 323, "normal_intensity_km_per_mol": {"r²SCAN+rVV10": 0.0, "rev-vdW-DF2": 0.0, "PBEsol": 0.0}, "in_plane_intensity_km_per_mol": {"PBEsol": 0.3}, "bond_Å": {"r²SCAN+rVV10": 2.393, "rev-vdW-DF2": 2.408, "PBEsol": 2.393}, "force_constant_eV_per_Å2": 7.9}], "agreement": "rev-vdW-DF2's wavenumbers lie a mean 3.5% below r²SCAN+rVV10's, and it agrees on the order of 22 of 22 pairs of bands 20 to 200 cm⁻¹ apart. PBEsol's wavenumbers lie a mean 4.4% below r²SCAN+rVV10's, and it agrees on the order of 22 of 22 pairs of bands 20 to 200 cm⁻¹ apart.", "positions_Å": "Ge2 3.82 1.32 13.72; Si4 1.91 2.73 13.62; Ge5 5.79 2.74 13.64; H75 1.88 3.61 14.83; Si83 4.01 0.40 15.92; C84 3.03 1.49 17.09; H85 3.35 2.53 17.00; H86 1.96 1.44 16.86; H87 3.18 1.17 18.12; H88 5.81 3.63 14.89; H89 5.45 0.44 16.27; H90 3.56 -1.01 16.03"}, "difference_spectrum": {"about": "r²SCAN+rVV10's harmonic spectrum of the moving groups alone, after the step less before, for a field along the normal, with Gaussian lines 20 cm⁻¹ wide at half height. These are its largest peaks above 1000 cm⁻¹ that come from the bands given, each as the km/mol of one line of the same height. A band that only shifts makes a loss beside a gain, though one of the two can be too low or too weak to be listed. Gases aren't included. Nor are any groups that were held, whose intensities can change by as much or more, as an adsorbate screens or turns them.", "peaks": [{"per_cm": 3101, "gain": 2.4, "mostly": "antisymmetric C–H stretch of CH₃ on Si"}, {"per_cm": 3015, "gain": 1.8, "mostly": "symmetric C–H stretch of CH₃ on Si"}, {"per_cm": 2191, "mostly": "Si–H stretch of SiH₂ on C and Ge"}, {"per_cm": 2149, "mostly": "Si–H stretch of SiH on Ge and two Si"}, {"per_cm": 2128, "mostly": "Si–H stretch of SiH on Ge and two Si"}, {"per_cm": 2048, "gain": 14, "mostly": "Ge–H stretch of GeH on Ge and two Si"}, {"per_cm": 1266, "gain": 3.6, "mostly": "umbrella of CH₃ on Si"}], "held_groups": "By PBEsol's forces in fields of ±0.1 V/Å, and with each bond as a local mode, the held bonds' stretches' summed normal intensity goes from 65 to 56 km/mol for 9 Si–H."}, "run_times": ["r²SCAN+rVV10 relaxation in VASP, after a rough warm-up in PBEsol, 2 runs (82 to 90 atoms): 619 to 776 s each on 32 vCPUs (AMD EPYC, Intel Xeon).", "r²SCAN+rVV10 force constants and dipole derivatives by finite differences in VASP, after a rough warm-up in PBEsol, 4 runs (82 to 90 atoms): 1,496 to 6,558 s each on 32 vCPUs (AMD EPYC).", "r²SCAN+rVV10 forces in two fields along the normal in VASP, after a rough warm-up in PBEsol, 2 runs (82 to 90 atoms): 462 to 858 s each on 32 vCPUs (AMD EPYC, Intel Xeon).", "rev-vdW-DF2 relaxation in VASP, after a rough warm-up in PBEsol, 2 runs (82 to 90 atoms): 658 to 780 s each on 16 vCPUs (AMD EPYC).", "rev-vdW-DF2 force constants and dipole derivatives by finite differences in VASP, after a rough warm-up in PBEsol, 3 runs (82 to 90 atoms): 2,779 to 9,657 s each on 16 vCPUs (AMD EPYC).", "rev-vdW-DF2 forces in two fields along the normal in VASP, after a rough warm-up in PBEsol, 2 runs (82 to 90 atoms): 432 to 529 s each on 16 vCPUs (AMD EPYC).", "PBEsol relaxation in VASP, after a rough warm-up in PBEsol, 2 runs (82 to 90 atoms): 297 to 452 s each on 16 vCPUs (Intel Xeon).", "PBEsol force constants and dipole derivatives by finite differences in VASP, after a rough warm-up in PBEsol, 3 runs (82 to 90 atoms): 1,174 to 7,030 s each on 16 vCPUs (AMD EPYC, Intel Xeon).", "PBEsol Born charges by perturbation theory in VASP, after a rough warm-up in PBEsol, 2 runs (82 to 90 atoms): 1,851 to 2,288 s each on 16 vCPUs (AMD EPYC).", "PBEsol forces in two fields along the normal in VASP, after a rough warm-up in PBEsol, 2 runs (82 to 90 atoms): 296 to 333 s each on 16 vCPUs (AMD EPYC)."]}